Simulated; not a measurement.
{"formula": "Mn(SO4)2", "space_group": "R3", "property": "electric field gradients and quadrupole couplings", "method": {"name": "r²SCAN+U (U = 1.7 eV on Mn)", "program": "dft", "known_error": "In our tests on 74 crystals, none a known magnet or with a U, 83 quadrupole couplings lay typically 10% from the measured ones, but small ones can be far off, and in four salts with nearly degenerate d orbitals Fe's Mössbauer splittings were mostly 1.6 to 3 times too large."}, "notes": ["The gradients are for atoms at rest. Vzz is the tensor's principal value of largest size. A coupling is the size of eQVzz/h, for the isotope's tabulated quadrupole moment Q (Stone, IAEA, INDC(NDS)-0833, 2021). A site's number counts its element's sites in the structure's order.", "The gradients are those of the magnetic state, whose order, uneven filling of the orbitals or slight distortion can give a site a gradient or an asymmetry that the structure's symmetry forbids. Where it makes a site's atoms differ, the largest is given. An NQR line leaves out the hyperfine field of that order, which would split it.", "The remaining notes are on the crystal's structure and ground state.", "In our tests on oxides, the gap in r²SCAN with a U missed measured ones by 0.5 eV on average, and was about as often too wide as too narrow.", "r²SCAN+U can choose the wrong magnetic order, or give one to a crystal that really has none."], "structure": {"cell": {"a": 7.951, "c": 21.943}, "sites": [["Mn", "3a", 0, 0, 0], ["Mn", "3a", 0, 0, 0.1986], ["Mn", "3a", 0, 0, 0.508], ["S", "9b", 0, 0.7117, 0.6054], ["S", "9b", 0.0046, 0.3013, 0.1057], ["O", "9b", 0.0179, 0.2152, 0.0461], ["O", "9b", 0.0412, 0.838, 0.9415], ["O", "9b", 0.0841, 0.8607, 0.2501], ["O", "9b", 0.0942, 0.8651, 0.5556], ["O", "9b", 0.14, 0.6862, 0.3282], ["O", "9b", 0.1675, 0.4419, 0.4359], ["O", "9b", 0.1962, 0.4417, 0.8183], ["O", "9b", 0.2126, 0.4363, 0.1235]], "relaxed_in": "r²SCAN+U (U = 1.7 eV on Mn)", "starting_structure": "a calculated one from the Materials Project"}, "values": {"sites": {"Mn1": {"Vzz_1e21_V_per_m2": 0.019, "asymmetry": 0.0, "Vzz_axis": "along c", "isotope": "55Mn", "quadrupole_coupling_size_MHz": 0.155, "highest_NQR_line_MHz": 0.046}, "Mn2": {"Vzz_1e21_V_per_m2": -0.29, "asymmetry": 0.0, "Vzz_axis": "along c", "isotope": "55Mn", "quadrupole_coupling_size_MHz": 2.33, "highest_NQR_line_MHz": 0.7}, "Mn3": {"Vzz_1e21_V_per_m2": -0.182, "asymmetry": 0.0, "Vzz_axis": "along c", "isotope": "55Mn", "quadrupole_coupling_size_MHz": 1.45, "highest_NQR_line_MHz": 0.436}, "S1": {"Vzz_1e21_V_per_m2": -5.12, "asymmetry": 0.24, "isotope": "33S", "quadrupole_coupling_size_MHz": 8.6, "highest_NQR_line_MHz": 4.34}, "S2": {"Vzz_1e21_V_per_m2": -5.35, "asymmetry": 0.32, "isotope": "33S", "quadrupole_coupling_size_MHz": 8.97, "highest_NQR_line_MHz": 4.56}, "O1": {"Vzz_1e21_V_per_m2": 15.8, "asymmetry": 0.23, "isotope": "17O", "quadrupole_coupling_size_MHz": 9.79, "highest_NQR_line_MHz": 2.9}, "O2": {"Vzz_1e21_V_per_m2": 13.7, "asymmetry": 0.65, "isotope": "17O", "quadrupole_coupling_size_MHz": 8.5, "highest_NQR_line_MHz": 2.38}, "O3": {"Vzz_1e21_V_per_m2": 15.1, "asymmetry": 0.31, "isotope": "17O", "quadrupole_coupling_size_MHz": 9.32, "highest_NQR_line_MHz": 2.75}, "O4": {"Vzz_1e21_V_per_m2": 14.8, "asymmetry": 0.55, "isotope": "17O", "quadrupole_coupling_size_MHz": 9.14, "highest_NQR_line_MHz": 2.6}, "O5": {"Vzz_1e21_V_per_m2": 10.8, "asymmetry": 0.16, "isotope": "17O", "quadrupole_coupling_size_MHz": 6.71, "highest_NQR_line_MHz": 2.0}, "O6": {"Vzz_1e21_V_per_m2": 10.8, "asymmetry": 0.22, "isotope": "17O", "quadrupole_coupling_size_MHz": 6.66, "highest_NQR_line_MHz": 1.98}, "O7": {"Vzz_1e21_V_per_m2": 14.7, "asymmetry": 0.47, "isotope": "17O", "quadrupole_coupling_size_MHz": 9.11, "highest_NQR_line_MHz": 2.63}, "O8": {"Vzz_1e21_V_per_m2": 14.4, "asymmetry": 0.41, "isotope": "17O", "quadrupole_coupling_size_MHz": 8.92, "highest_NQR_line_MHz": 2.59}}}, "ground_state": {"method": "r²SCAN+U", "program": "dft", "energy_above_hull_meV_per_atom": 46, "magnetic_order": "ferromagnetic"}, "notes_on_the_results": {"notes": ["By Löwdin's projections, Mn1's d orbitals hold 4.88 electrons, and dxy + dx²−y² − (dxz + dyz)/2 − dz² is +0.04, with z along the axis of Vzz; Mn2's d orbitals hold 4.90 electrons, and dxy + dx²−y² − (dxz + dyz)/2 − dz² is −0.02, with z along the axis of Vzz; Mn3's d orbitals hold 4.89 electrons, and dxy + dx²−y² − (dxz + dyz)/2 − dz² is −0.02, with z along the axis of Vzz. These counts move charge from anions to cations, so they compare only between sites with like neighbours, and to about 0.03 electron. A positive imbalance makes Vzz more positive, but uneven p orbitals, which aren't counted, often outweigh it."]}, "run_times": {"this_property": ["r²SCAN+U single point with electric field gradients (33 atoms, 100 k-points, spin-polarised): 42 s on 16 vCPUs (AMD EPYC).", "r²SCAN+U single point (33 atoms, 100 k-points, spin-polarised): 54 s on 16 vCPUs (AMD EPYC).", "Together these used 26 vCPU-minutes."]}}